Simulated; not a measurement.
{"formula": "Y6RhZn", "space_group": "I4/mmm", "property": "electric field gradients and quadrupole couplings", "method": {"name": "r²SCAN", "program": "dft", "known_error": "In our tests on 74 crystals, none a known magnet or with a U, 83 quadrupole couplings lay typically 10% from the measured ones, but small ones can be far off, and in four salts with nearly degenerate d orbitals Fe's Mössbauer splittings were mostly 1.6 to 3 times too large."}, "notes": ["The gradients are for atoms at rest. Vzz is the tensor's principal value of largest size. A coupling is the size of eQVzz/h, for the isotope's tabulated quadrupole moment Q (Stone, IAEA, INDC(NDS)-0833, 2021). A site's number counts its element's sites in the structure's order.", "The remaining notes are on the crystal's structure and ground state.", "r²SCAN can give a metal moments that are too large, or that the real one lacks, and can choose the wrong order."], "caution": "Some of these results are doubtful; see the notes after them.", "values": {"sites": {"Y1": {"Vzz_1e21_V_per_m2": -0.77, "asymmetry": 0.25}, "Y2": {"Vzz_1e21_V_per_m2": 1.52, "asymmetry": 0.09}, "Rh": {"Vzz_1e21_V_per_m2": 3.38, "asymmetry": 0.14}, "Zn": {"Vzz_1e21_V_per_m2": -1.85, "asymmetry": 0.12, "Vzz_axis": "at 49° to its shortest bond (to Y)", "isotope": "67Zn", "quadrupole_coupling_size_MHz": 5.46, "highest_NQR_line_MHz": 1.63}}}, "structure": {"cell": {"a": 4.994, "c": 17.671}, "sites": [["Y", "4e", 0, 0, 0.2524], ["Y", "8g", 0, 0.5, 0.0951], ["Rh", "2a", 0, 0, 0], ["Zn", "2b", 0, 0, 0.5]], "relaxed_in": "r²SCAN", "starting_structure": "a calculated one from the Alexandria database"}, "ground_state": {"method": "r²SCAN", "program": "dft", "energy_above_hull_meV_per_atom": 88, "magnetic_order": "antiferromagnetic"}, "notes_on_the_results": {"notes": ["At Y1, Y2 and Rh, a coarser mesh of k-points may change the gradient by up to a quarter, or by 0.04 × 10²¹ V/m² where it is small.", "The gradients are those of the magnetic state, whose order, uneven filling of the orbitals or slight distortion can give a site a gradient or an asymmetry that the structure's symmetry forbids. Where it makes a site's atoms differ, the largest is given. Vzz runs from +1.00 to +1.52 at Y2. An NQR line leaves out the hyperfine field of that order, which would split it.", "The remaining notes are on the crystal's structure and ground state.", "In its magnetic order, a distortion strains the crystal by up to 0.5% and shifts atoms by up to 0.04 Å, which is averaged out in the structure that is given."]}, "run_times": {"this_property": ["r²SCAN single point with electric field gradients, 2 runs (16 atoms, spin-polarised): 2.4 min (225 k-points) and 3.8 min (525 k-points) on 16 vCPUs (AMD EPYC)."]}}